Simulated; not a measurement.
{"formula": "CsSbCl4", "space_group": "C2/m", "property": "orbital make-up of the electronic states", "method": {"name": "r²SCAN+rVV10, with Löwdin's projections of the states", "program": "our DFT code", "known_error": "In our tests on 61 crystals, our DFT code and VASP agreed within 0.05 eV on a centre and 1 point on a share nine times in ten, but another choice of orbitals often changes a share by 10 to 60% of itself, and typically moves a centre by 0.1 eV, or by 0.3 for an early metal's d and 0.7 for a metal's p."}, "notes": ["Our DFT code projects the states on free atoms' orbitals, made orthogonal by Löwdin's method, and our own script averages over energy, so counts and shares are approximate.", "A shell's centre is the mean energy of the middle 80% of its filled states, over all its element's atoms, and its marks are the means around their 10% and 90% points. Its count includes its share of the bonds, so a formally empty shell has one too.", "Energies are from the valence-band top, and states are counted down to −17 eV. A shell may have gaps between its marks, so its centre is a mean and needn't be a level. Weight in a distant band can pull a mark far out, and the centre too.", "The shares of the highest filled and the lowest empty state are means over any states that are degenerate with them. Those within 0.3 eV can differ, since a flatter band nearby can outweigh that state.", "The rest of the states lies in shells that aren't named, such as most elements' outer s, or in no orbital, as between the atoms. Most metals' empty p shells aren't projected on, so their neighbours' counts and shares take in part of that weight.", "The empty d shell of Cs isn't projected on, so the other atoms' shares take in part of that weight.", "These states are calculated without spin–orbit coupling, which would split Cs 5p and Sb 5p.", "The remaining notes are on the crystal's structure and ground state.", "The gap of a halide in r²SCAN+rVV10 is typically 25 to 35% too narrow, by our tests.", "With spin–orbit coupling a gap in r²SCAN+rVV10 is usually too narrow, so it needn't be nearer the real one than the gap without."], "structure": {"cell": {"a": 12.369, "b": 7.308, "c": 8.882, "beta": 115.18}, "sites": [["Cs", "4i", 0.1146, 0, 0.3674], ["Sb", "4i", 0.3856, 0, 0.1093], ["Cl", "4g", 0, 0.2398, 0], ["Cl", "4i", 0.4238, 0, 0.6488], ["Cl", "8j", 0.1775, 0.2454, 0.7525]], "relaxed_in": "r²SCAN+rVV10", "starting_structure": "a calculated one from the Alexandria database"}, "values": {"filled_shells": {"Cs 5p": {"electrons_per_atom": 6.0, "centre_eV": -6.67, "lower_mark_eV": -6.8, "upper_mark_eV": -6.3}, "Sb 5s": {"electrons_per_atom": 1.9, "centre_eV": -6.94, "lower_mark_eV": -12.3, "upper_mark_eV": -0.2}, "Sb 5p": {"electrons_per_atom": 2.0, "centre_eV": null, "lower_mark_eV": null, "upper_mark_eV": -2.0}, "Cl 3p": {"electrons_per_atom": 5.5, "centre_eV": -1.95, "lower_mark_eV": -3.9, "upper_mark_eV": -0.8}}, "shares_within_0.3_eV_of_the_valence_band_top_percent": {"Cl 3p": 74, "Sb 5s": 18, "Sb 5p": 6, "the rest": 2}, "shares_within_0.3_eV_of_the_conduction_band_bottom_percent": {"Sb 5p": 61, "Cl 3p": 24, "Sb 5s": 2, "the rest": 14}, "shares_of_the_highest_filled_state_percent": {"Cl 3p": 74, "Sb 5s": 18, "Sb 5p": 6, "the rest": 2}, "shares_of_the_lowest_empty_state_percent": {"Sb 5p": 55, "Cl 3p": 21, "Sb 5s": 3, "the rest": 21}}, "ground_state": {"method": "r²SCAN+rVV10", "program": "our DFT code", "energy_above_hull_meV_per_atom": 8, "magnetic_order": "none"}, "notes_on_the_results": {"notes": ["Part of Sb 5p lies far down, among the s bands, which pull its lower mark down to −14.4 eV, and can pull its centre too, which comes out at −4.78 eV, so neither is given as a value.", "The highest energy at which Cs 5p holds most of the states is −6.44 eV, and the next band begins 2.30 eV above that."]}, "run_times": {"this_property": ["Our DFT code, r²SCAN+rVV10 single point with density of states (12 atoms, 48 k-points, 567-point k-mesh for the density of states): 41 s on 16 vCPUs (Intel Xeon)."]}}